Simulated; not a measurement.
{"formula": "Y2Pd3Ag2", "space_group": "C2/m", "property": "optical response and colour of a metal", "method": {"name": "r²SCAN", "program": "dft", "known_error": "In our tests on 21 metals, its reflectance near 633 nm missed the measured one by 4 percentage points in the median, but by 19 to 28 in copper, TiN and AuAl₂, and in an earlier test by 38 in VN."}, "notes": ["The spectrum is that of independent particles, without local fields or spin–orbit coupling. The free electrons' damping isn't calculated, but taken as 0.1 eV. The transitions between bands are smeared by 0.1 eV, and their lifetimes, which would smooth peaks and dips, are left out.", "A reflectance is a flat surface's at normal incidence, and the colour is that of its mirror reflection in daylight. They and ε are means over polarisations. The film is free-standing and has that mean ε, and the sunlight is AM1.5G. The sphere is far smaller than the wavelength, and a value for a range is a mean over photon energy. The dip is the lowest clear local minimum from 390 to 750 nm, and its place is only rough.", "r²SCAN puts the filled d bands of Ag too high, so any transitions from them begin too low, in a true metal by some tenths of an eV.", "The lowest plasmon is taken as the first energy at which ε₁ rises through zero with an ε₂ under 2, or under 5 if that zero is sharp. The strongest peak of energy loss can lie far higher. Over 8 eV ε₁ often grazes zero, so the plasmon can be many eV wide, and another zero could have counted. Its energy hasn't been tested against measurement."], "structure": {"cell": {"a": 9.531, "b": 4.091, "c": 6.852, "beta": 96.83}, "sites": [["Y", "4i", 0.4198, 0, 0.2494], ["Pd", "2a", 0, 0, 0], ["Pd", "4i", 0.2881, 0, 0.856], ["Ag", "4i", 0.1426, 0, 0.4233]], "relaxed_in": "r²SCAN", "starting_structure": "a calculated one from the Alexandria database"}, "values": {"unscreened_plasma_energy_of_free_electrons_eV": 3.89, "least_unscreened_plasma_energy_over_polarisations_eV": 3.49, "polarisation_of_plasmon_and_onset": "in the direction in which the crystal conducts best", "lowest_plasmon_eV": 10.28, "interband_onset_eV": null, "reflectance_percent": {"450 nm": 40, "550 nm": 42, "633 nm": 47, "650 nm": 47}, "permittivity_at_633_nm": {"ε1": 0.44, "ε2": 13}, "dip_in_reflectance": {"wavelength_nm": 440, "reflectance_percent": 39}, "interband_ε2": {"0.5 eV": 49, "0.75 eV": 41, "1 eV": 26, "1.25 eV": 18, "1.5 eV": 15, "2 eV": 12, "3 eV": 11, "5 eV": 8.5}, "colour_CIELAB": {"L*": 71, "a*": 2, "b*": 3, "C*": 3}, "sunlight_absorbed_by_an_opaque_piece_percent": 47, "daylight_through_a_10_nm_film_percent": 36, "width_of_hyperbolic_range_eV": 0.0, "absorption_of_a_small_sphere_in_water_um2_per_um3": {"400 to 700 nm": 18, "700 to 1350 nm": 8.0}, "mean_interband_ε2_from_800_to_2500_nm": 29}, "ground_state": {"method": "r²SCAN", "program": "dft", "energy_above_hull_meV_per_atom": 57, "magnetic_order": "none"}, "notes_on_the_results": {"notes": ["The free electrons' plasma energy is 3.89 eV (4.1 nearly perpendicular to the bc plane, 4.0 along b and 3.5 at 3° from c). The plasmon is given for light polarised in the direction in which the crystal conducts best. That polarisation's ε₁ first rises through zero at 1.62 eV, but with an ε₂ of 13 that is too damped to count as a plasmon. The lowest zero that is sharp, or has little loss, is the plasmon at 10.28 eV.", "For light polarised in the direction in which the crystal conducts best, the ε₂ of the transitions between bands is already over 1 at 0.3 eV, the lowest energy that is looked at, so no onset is given. A clear window, in which it stays under 1 just above the plasmon, is looked for only where the plasmon lies under 5 eV.", "At 633 nm, by axis, ε is −1.8 + 13i along b, −1.2 + 13i at 41° from a and 4.3 + 12i at 34° from c. Depending on the polarisation, the reflectance runs from 41 to 50%, a contrast of 9 points.", "The absorption of a small sphere of it in water has no strong, clear peak between 0.5 and 5 eV, but rises to 59 μm² per μm³ by 5 eV. The sphere's plasmon needs ε₁ near −3.5 and a small ε₂.", "From 3.43 eV to 4.93 eV, ε₁ is negative for one polarisation and positive for another, and that is the widest of several such stretches. But to count as hyperbolic it has to be larger in size than ε₂ in both, and no such range is 0.05 eV wide. Within that stretch it comes nearest at 4.15 eV, where ε is −1.8 + 10i at 34° from a and 1.8 + 9.9i at 40° from c."]}, "run_times": {"this_property": ["r²SCAN single point with independent-particle optics (7 atoms, 480 k-points, 240-point k-mesh for the optics, 122 bands, k·p interpolation between the k-points): 2.0 min on 4 vCPUs (AMD EPYC)."]}}